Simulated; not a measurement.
{"material": "amorphous Ge₃₄Ga₂₁Se₄₅", "family": "infrared chalcogenide glasses", "design": {"base": "Se", "second": "Ga", "second_percent": 21, "third": "Ge", "third_percent": 34, "fourth": null, "fourth_percent": 0}, "nominal_atomic_percent": {"Ga": 21.0, "Ge": 34.0, "Se": 45.0}, "method": "One cell of this glass, which learned potentials quenched from the melt and DFT then relaxed. One cell's values scatter about the glass's. The melts were cooled under a load, which was chosen to bring six trial glasses near their measured densities. So fast a quench leaves more disorder than a real glass has, and the composition may really crystallise or unmix. VASP then calculated the cells in r²SCAN+rVV10 at one k-point, without spin. A cell counts as relaxed if no force is over 0.15 eV/Å. A learned potential proposes how the ions follow a strain or a field, and directions in which it slides are pinned. That can leave one cell's modulus a fifth too high. The moduli are Voigt's averages, an upper bound. Neighbours are counted within 0.4 Å of the sum of their covalent radii but not across four-membered rings, and their means are over the atoms. The mean bond length averages each kind of bond's median. The formation energy is from the elements' crystals and molecules, whose runs had their own cutoff and k-meshes, with no correction. The electrons' responses are plain r²SCAN's. The spectrum is of independent electrons on a finer mesh, with the empty bands raised by HSE06's shift. Tauc's line is fitted where α is 100,000 to 400,000 per cm. The index is at 1550 nm, from that spectrum alone. The index leaves out the defects' absorption, below the Tauc gap or under 0.25 eV in r²SCAN. A nearly gapless cell's index can be a fifth from the others'.", "check_against_measurements": {"summary": "Against measurements on chalcogenide films and glasses, this method's mean error, and its root-mean-square error in a change, were: density 3% low and 4% (32 cases, and 1 with no value); Young's modulus 14% low and 20% (32 cases); index 7% high and 11% (18 cases); dielectric constant κ 4% high and 24% (8 cases, and 2 with no value); Tauc gap 22% low and 29% (27 cases). Over amorphous materials of all sorts, they were 1% high and 2% for 50 bond lengths, and 1% high and 13% for 53 coordination numbers. Between like materials the Tauc gap did no better than predicting no change. There were too few cases to judge dielectric constant κ. No formation energy or thermal conductivity was compared.", "properties": {"density": {"bar": "met", "least_change_taken_as_resolved": "10%"}, "Young's modulus": {"bar": "missed, with an error in a change of 20%, against a bar of 13% and 44% for predicting no change", "least_change_taken_as_resolved": "22%"}, "refractive index": {"bar": "missed, with an error in a change of 11%, against a bar of 3.5% and 22% for predicting no change", "least_change_taken_as_resolved": "13%"}, "mean bond length": {"bar": "missed, with an error in a change of 2.7% among films, against a bar of 2% and 22% for predicting no change", "least_change_taken_as_resolved": "4%"}, "mean coordination number": {"bar": "missed, with an error in a change of 13% (15% among films), against a bar of 10% and 69% for predicting no change", "least_change_taken_as_resolved": "17%"}}, "failed": {"Tauc gap, between like materials": "an error in a change of 29%, against a bar of 9% and 24% for predicting no change"}}, "atoms_in_the_cell": {"Ga": 22, "Ge": 35, "Se": 46}, "density_g_per_cm3": 4.929, "youngs_modulus_gpa": 49.343, "mean_coordination": 3.32, "mean_bond_length_angstrom": 2.459, "formation_energy_ev_per_atom": -0.281, "static_dielectric_constant": 15.976, "refractive_index": 3.317, "tauc_gap_ev": 1.012, "bulk_modulus_gpa": 34.366, "shear_modulus_gpa": 19.57, "electronic_dielectric_constant": 10.205, "hse06_gap_between_levels_at_gamma_ev": 1.26, "failures": [], "structure_from_the_learned_potential": {"cubic_cell_side_angstrom": 13.782, "positions_angstrom": {"Ga": [[3.174, 7.412, 11.166], [6.786, 5.773, 6.855], [7.129, 8.191, 12.859], [7.078, 12.129, 6.697], [12.994, 8.65, 7.252], [10.746, 2.418, 13.254], [0.602, 7.309, 3.804], [1.601, 0.43, 8.354], [3.785, 5.268, 4.187], [5.453, 2.116, 7.729], [12.687, 3.23, 6.982], [0.569, 5.666, 9.001], [10.619, 13.082, 5.666], [5.452, 8.957, 5.424], [2.158, 5.315, 0.685], [9.935, 5.969, 7.025], [4.289, 12.102, 8.096], [13.248, 11.343, 9.765], [5.412, 13.62, 13.43], [10.568, 6.368, 0.285], [7.962, 2.565, 5.1], [8.823, 2.844, 8.598]], "Ge": [[6.994, 1.273, 0.693], [2.411, 3.187, 4.634], [2.399, 3.562, 10.368], [9.127, 12.478, 3.658], [4.124, 4.108, 13.653], [0.482, 9.245, 0.617], [8.341, 2.559, 12.915], [0.17, 3.679, 3.454], [9.399, 11.479, 7.122], [9.478, 11.889, 9.559], [10.293, 10.427, 0.408], [5.396, 2.949, 1.603], [7.453, 4.779, 13.071], [8.616, 1.564, 10.678], [7.253, 5.948, 1.476], [11.601, 12.316, 13.246], [9.031, 9.07, 6.501], [11.454, 12.79, 10.763], [0.663, 1.546, 13.178], [1.567, 13.534, 0.969], [2.975, 2.307, 12.447], [6.092, 13.665, 8.309], [8.91, 0.478, 2.013], [0.022, 9.245, 11.037], [4.35, 12.251, 3.469], [0.417, 3.522, 0.978], [6.828, 12.019, 12.264], [1.348, 10.455, 4.838], [2.95, 0.356, 4.602], [3.189, 11.305, 10.083], [7.518, 13.166, 10.213], [13.046, 0.113, 5.591], [3.828, 12.439, 1.019], [8.415, 10.201, 12.621], [4.766, 10.684, 11.872]], "Se": [[2.958, 2.447, 8.223], [7.671, 8.745, 4.557], [6.663, 4.104, 8.636], [3.066, 5.741, 9.359], [1.286, 8.104, 6.039], [13.552, 9.456, 3.085], [0.145, 11.706, 13.627], [0.93, 13.281, 3.302], [13.038, 1.036, 8.019], [11.088, 1.435, 10.919], [9.417, 6.367, 2.337], [4.655, 6.68, 6.13], [11.753, 8.54, 13.651], [12.22, 2.4, 4.722], [6.715, 12.658, 4.273], [5.449, 5.016, 11.88], [0.451, 4.964, 6.729], [9.654, 9.761, 10.627], [1.498, 6.821, 12.712], [12.859, 11.008, 7.382], [1.395, 12.91, 10.431], [0.071, 3.824, 10.423], [9.068, 1.237, 6.756], [5.654, 10.152, 7.48], [10.099, 10.483, 2.778], [2.369, 12.628, 6.727], [5.957, 7.844, 1.107], [8.482, 5.046, 5.321], [9.172, 2.6, 3.025], [5.41, 8.459, 11.06], [5.575, 2.383, 5.354], [10.855, 4.283, 8.441], [11.092, 7.769, 5.853], [4.491, 0.779, 11.43], [11.248, 0.482, 0.952], [8.217, 7.361, 8.174], [12.09, 4.431, 13.541], [2.702, 6.837, 2.597], [12.679, 5.725, 3.482], [3.653, 10.205, 0.163], [3.246, 2.151, 2.377], [3.834, 9.88, 3.822], [12.799, 7.527, 9.399], [2.139, 9.158, 9.661], [8.883, 6.459, 12.143], [6.071, 4.675, 3.164]]}}, "structure_relaxed_by_dft": {"cubic_cell_side_angstrom": 13.746, "positions_angstrom": {"Ga": [[3.246, 7.361, 11.147], [6.752, 5.778, 6.817], [7.149, 8.185, 12.83], [7.094, 12.173, 6.623], [12.994, 8.616, 7.308], [10.71, 2.423, 13.203], [0.53, 7.408, 3.73], [1.608, 0.394, 8.344], [3.714, 5.39, 4.139], [5.416, 2.144, 7.706], [12.645, 3.212, 7.044], [0.56, 5.622, 9.027], [10.741, 12.81, 5.543], [5.436, 8.979, 5.478], [2.134, 5.279, 0.81], [9.913, 5.926, 7.075], [4.251, 12.086, 8.105], [13.211, 11.425, 9.842], [5.391, 13.552, 13.435], [10.521, 6.308, 0.233], [7.983, 2.509, 5.144], [8.771, 2.863, 8.596]], "Ge": [[6.939, 1.282, 0.741], [2.449, 3.257, 4.654], [2.438, 3.5, 10.332], [9.165, 12.298, 3.558], [4.097, 4.095, 13.681], [0.573, 8.96, 13.667], [8.292, 2.557, 12.915], [0.187, 3.701, 3.472], [9.381, 11.433, 7.079], [9.429, 11.86, 9.506], [10.341, 10.371, 0.34], [5.396, 2.989, 1.669], [7.38, 4.775, 13.086], [8.542, 1.58, 10.665], [7.243, 5.946, 1.513], [11.626, 12.318, 13.239], [9.005, 9.018, 6.553], [11.349, 12.763, 10.788], [0.603, 1.528, 13.067], [1.519, 13.503, 0.908], [2.957, 2.285, 12.461], [6.05, 13.654, 8.25], [8.864, 0.411, 2.001], [0.097, 9.322, 11.014], [4.324, 12.222, 3.53], [0.424, 3.464, 1.005], [6.836, 12.011, 12.226], [1.253, 10.418, 4.724], [2.852, 0.362, 4.668], [3.218, 11.307, 10.117], [7.481, 13.151, 10.155], [13.071, 0.176, 5.492], [3.777, 12.394, 1.066], [8.43, 10.197, 12.563], [4.795, 10.662, 11.864]], "Se": [[2.917, 2.454, 8.132], [7.659, 8.695, 4.611], [6.61, 4.121, 8.632], [3.057, 5.701, 9.341], [1.268, 8.11, 6.008], [13.567, 9.532, 2.939], [0.168, 11.686, 13.57], [0.799, 13.39, 3.221], [13.005, 0.983, 8.002], [11.045, 1.45, 10.875], [9.438, 6.335, 2.318], [4.62, 6.714, 6.144], [11.68, 8.428, 13.414], [12.167, 2.441, 4.752], [6.736, 12.666, 4.188], [5.382, 4.993, 11.852], [0.346, 5.033, 6.738], [9.507, 9.692, 10.474], [1.5, 6.62, 12.61], [12.856, 10.976, 7.489], [1.417, 12.919, 10.494], [0.094, 3.738, 10.405], [9.196, 1.275, 6.801], [5.704, 10.187, 7.519], [9.8, 10.171, 2.631], [2.316, 12.497, 6.729], [5.971, 7.859, 1.107], [8.493, 4.994, 5.343], [9.116, 2.554, 3.013], [5.445, 8.447, 11.003], [5.575, 2.359, 5.33], [10.837, 4.279, 8.537], [11.064, 7.752, 5.918], [4.547, 0.845, 11.419], [11.211, 0.514, 0.974], [8.183, 7.315, 8.202], [12.063, 4.426, 13.443], [2.674, 6.956, 2.528], [12.646, 5.735, 3.408], [3.67, 10.146, 0.183], [3.269, 2.154, 2.426], [3.885, 9.828, 3.828], [12.805, 7.527, 9.517], [2.18, 9.143, 9.684], [8.833, 6.412, 12.077], [6.042, 4.727, 3.228]]}}, "run_times": ["melt and quench on a learned NEP in LAMMPS, and an anneal on PET-MAD-S 1.6, 6 runs (97 to 103 atoms): 1,045 to 1,125 s each on 4 vCPUs (AMD EPYC).", "r²SCAN+rVV10 relaxation in VASP, 6 runs (97 to 103 atoms): 419 to 1,250 s each on 16 vCPUs (AMD EPYC, Intel Xeon).", "r²SCAN response to a field in VASP, 4 runs (97 to 103 atoms): 1,177 to 2,263 s each on 16 vCPUs (AMD EPYC, Intel Xeon).", "r²SCAN+rVV10 force constants in VASP, 4 runs (97 to 103 atoms): 550 to 824 s each on 16 vCPUs (AMD EPYC, Intel Xeon).", "r²SCAN+rVV10 elastic constants in VASP, 6 runs (97 to 103 atoms): 835 to 1,574 s each on 16 vCPUs (AMD EPYC, Intel Xeon).", "HSE06 levels in VASP, 4 runs (97 to 103 atoms): 171 to 206 s each on 16 vCPUs (AMD EPYC).", "r²SCAN optical spectrum in VASP, 4 runs (97 to 103 atoms): 464 to 637 s each on 16 vCPUs (AMD EPYC)."]}